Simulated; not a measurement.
{"film": "amorphous InGaZnO₄ of low density (5.53 g/cm³)", "defect": "one added H", "method": "Plane-wave PAW DFT in VASP 6.6.1, with the potentials In_d, Ga_d_GW, Zn, O and H, at 450 eV, in a periodic amorphous cell of about 72 metal atoms, made self-consistent at the one k-point (¼, ¼, ¼). Each run begins with a rough one in PBEsol, which in a charged cell gives a BRMIX warning, as it starts from neutral atoms. Every run is a single point at a structure that r²SCAN relaxed in our DFT code, in a cell that a learned potential had quenched. A defect's structure is a minimum from a search about one site. It needn't be the lowest there, nor its charge the stable one. The cell has one defect for about 100 O, and a uniform background cancels any charge. Its O are matched to the perfect film's by the least movement, which also names any vacant site, and a distance from the defect is from the nearest of that site and its H. r²SCAN and LAK are meta-GGAs, and HSE06 is a screened hybrid. A shift is a core electron's binding energy, as XPS sees it, less its element's mean in the perfect cell. An initial-state shift has no hole, and is that of the depth of r²SCAN's 1s level, for the metals too. A shift with the hole comes from the cost in total energy of taking an electron from one atom's O 1s, In 3d, Ga 2p or Zn 2p shell and out of the cell, while the valence electrons relax, without spin, and the atoms and the other core electrons are held. That cost less the 1s level's depth is set against its mean over eight O, or two atoms of that metal, drawn at random from the perfect cell, and the difference is added to the initial-state shift. A defect's cell is aligned with the perfect one on the levels of the half of the atoms that lie furthest from the defect. The atoms described are any hydroxyl's O, the nearest metal to any H on metal and, where electrons are trapped, the nearby metal or pair of metals whose spheres gain most s electrons in r²SCAN. Beside an H, those must also match the metals that hold the electrons in our DFT code. If that leaves no O or no metal, the most changed one is added, which is that within 4 Å whose 1s level the defect moves most, up or down. In, Ga and Zn count as bonded to O within 2.65, 2.35 and 2.5 Å, and to H within 2.45, 2.2 and 2.25, and H to O within 1.3.", "film's_making": "The film is modelled by 8 cubic, periodic and stoichiometric cells of 168 atoms, with no surface and no hydrogen of their own. A learned potential cooled each from a melt, at 10 K/ps from 1,900 to 700 K, in a swollen box that it then released, which left it less dense, with wider voids. r²SCAN relaxed the cells to zero pressure, though a cube keeps a shear stress of about 1 GPa, and aged them: it put a vacancy (neutral, and +2) or a proton at each O, or a hydride beside each metal atom, relaxed, undid that and relaxed again, and kept any form that was over 0.04 eV lower with no O–O or metal–metal bond. A wider search can still find lower ones. A sputtered or ALD film isn't made so, and its structure may differ.", "known_errors": "An initial-state shift can have the wrong sign beside a defect: in our first 450 or so defects, r²SCAN's hole added 0.4 to 1.0 eV at a hydroxyl, and took 0.3 to 1.0 eV from a metal with trapped electrons, 0.2 ± 0.1 from a hydride's metal and 0.1 ± 0.2 from an O beside a vacancy. Beside a charged defect that was alone, with no free carriers, the shifts would be roughly 0.2 eV higher for each positive charge and lower for each negative one, which can be 100% of them, and that isn't added. The few drawn atoms leave the zero of the shifts with a hole unsure by about 0.04 eV, or 8% of a shift of 0.5 eV. In five defects' cells, a cutoff of 600 eV or four k-points moved r²SCAN's shifts by at most 0.01 eV, or 2% of their mean size. Between gases, such shifts were within about 5% of those of PySCF with all electrons, though each metal had only two or three gases. No larger cell was tried, and no second code has repeated a film.", "lab_check": "Against hydroxyls' measured O 1s shifts in eight crystalline hydroxides and oxyhydroxides, r²SCAN's were 14% (0.16 eV) off on average, mostly too small, which passes our bar of 25%. LAK's and HSE06's were 12% off. In amorphous InGaZnO₄, ZnGa₂O₄ and ZnAl₂O₄, seven separations of O 1s from a metal's line, less the same in that metal's own oxide, were 92% (0.23 eV) off in r²SCAN, which misses that bar, though the sources themselves scatter by 0.1 to 0.3 eV. The shifts of metal–metal bonds in GaSe and InSe had the right sign and were 33% too small, but are too few for a test. No shift at a vacancy or a hydride was checked.", "series": "XPS shifts: added H atoms in amorphous InGaZnO₄ of low density (5.53 g/cm³)", "cell": {"name": "cell 3, site 93", "atoms_with_no_defect": "In24 Ga24 Zn24 O96", "side_Å": 13.13, "film's_density_g/cm³": 5.53}, "charge": "+1", "hydrogen_is": "a hydroxyl", "atoms_within_4_Å_of_the_defect_or_described_below,_by_their_numbers_in_this_cell,_xyz_in_Å": "H 168: 0.00 0.00 0.00; O 93: -0.28 -0.84 0.44; O 156: 0.62 1.11 -1.05; Zn 50: 1.12 -2.04 0.74; Zn 62: -1.79 -1.65 -0.45; Zn 59: 2.41 0.13 -1.16; O 139: -1.50 -1.02 -2.43; O 114: 2.88 -0.84 0.48; In 7: 0.17 0.46 -3.11; O 136: -3.22 -0.26 -0.23; Ga 33: 0.83 2.87 -1.54; O 163: 1.85 -0.96 -2.77; In 21: -2.80 0.67 -2.12; O 154: -1.70 0.24 3.19; In 0: -3.17 0.09 1.82; O 132: 0.21 -2.51 2.81; O 142: -1.86 -3.41 0.45; O 105: 0.93 -3.58 -1.33", "about_this_form": ["The film doesn't go back once this defect is undone, so its changes include a lasting rearrangement."], "atoms": [{"line": "O 1s of atom 93", "is": "a hydroxyl's O", "neighbours_(and_how_many_O_each_metal_has)": "Zn at 1.87 Å (4 O), Zn at 1.93 Å (4 O); H at 0.989 Å", "from_the_defect_Å": 0.99, "in_the_perfect_film": "Zn at 1.84 Å (4 O), Zn at 1.87 Å (4 O), In at 2.11 Å (5 O)", "moved_from_there_Å": 1.68, "initial-state_shift_in_r²SCAN_eV": -0.04, "of_which_the_change_from_the_perfect_film_eV": 0.27, "shift_with_the_hole_eV": {"r²SCAN": 0.62, "LAK": 0.71, "HSE06": 0.58}}, {"line": "Zn 2p of atom 59", "is": "the most changed metal within 4 Å", "neighbours": "O at 1.96, 1.99, 2.02 and 2.04 Å; nearest metal In at 2.99 Å", "from_the_defect_Å": 2.67, "in_the_perfect_film": "O at 1.99, 2.01, 2.02 and 2.11 Å; nearest metal In at 3.04 Å", "moved_from_there_Å": 0.17, "initial-state_shift_in_r²SCAN_eV": 0.05, "of_which_the_change_from_the_perfect_film_eV": -0.22, "shift_with_the_hole_eV": {"r²SCAN": 0.13, "LAK": 0.14, "HSE06": 0.14}}], "other_atoms_within_4_Å": {"columns": "the atom (and its neighbours), its distance from the defect in Å, its initial-state shift in r²SCAN, and the change in that from the perfect film, in eV", "rows": ["O 156 (InGaZn, was InGaZn2) 1.64 0.03 -0.36", "Zn 50 (4 O) 2.44 0.08 0.09", "Zn 62 (4 O) 2.48 0.19 -0.04", "O 139 (In3Zn) 3.03 0.54 0.27", "O 114 (GaZn3) 3.04 0.21 -0.28", "In 7 (6 O) 3.15 0.12 0.13", "O 136 (In3Zn) 3.24 0.41 0.17", "Ga 33 (4 O) 3.36 0.17 0.03", "O 163 (InGaZn2) 3.47 0.36 0.09", "In 21 (5 O) 3.57 0.22 0.01", "O 154 (InZn2) 3.62 -0.23 -0.09", "In 0 (4 O) 3.66 0.37 0.17", "O 132 (InGaZn2) 3.78 -0.37 -0.38", "O 142 (In3Zn, was In3) 3.90 0.23 0.81", "O 105 (InGaZn, was In2GaZn) 3.93 0.00 0.11"]}, "initial-state_shifts_in_r²SCAN_of_the_cell's_95_O_other_than_a_hydroxyl's": {"mean_change_from_the_perfect_film_of_the_9_within_4_Å_eV": 0.04, "greatest_eV": {"here": 0.85, "at_the_same_sites_in_the_perfect_film": 0.8}, "number_over_+0.8_eV": {"here": 2, "at_the_same_sites_in_the_perfect_film": 1}}, "rough_addition_to_the_shifts_beside_the_defect_if_it_were_alone,_with_no_background_or_free_carriers,_as_a_point_charge_in_the_film's_calculated_static_permittivity_eV": 0.23, "mean_seconds_for_one_hole_on_16_vCPUs,_with_the_last_two_starting_from_r²SCAN's_orbitals": {"the start in PBEsol": 358, "r²SCAN": 776, "LAK": 784, "HSE06": 3572}, "run_times": ["r²SCAN ground state, with core levels and field gradients, in VASP, 2 runs (168 to 169 atoms): 726 to 896 s each on 16 vCPUs (AMD EPYC, Intel Xeon).", "single points with a core hole in r²SCAN, then LAK, then HSE06, in VASP, 2 runs (169 atoms): 3,709 to 7,276 s each on 16 vCPUs (AMD EPYC, Intel Xeon).", "LAK ground state, with core levels and field gradients, in VASP (169 atoms): 978 s on 16 vCPUs (AMD EPYC).", "HSE06 ground state, with core levels and field gradients, in VASP (169 atoms): 3,718 s on 16 vCPUs (AMD EPYC)."]}